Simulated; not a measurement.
{"formula": "HfTi4Mn5", "space_group": "P4/mmm", "property": "optical response and colour of a metal", "method": {"name": "r²SCAN", "program": "dft", "known_error": "In our tests on 21 metals, its reflectance near 633 nm missed the measured one by 4 percentage points in the median, but by 19 to 28 in copper, TiN and AuAl₂, and in an earlier test by 38 in VN."}, "notes": ["The spectrum is that of independent particles, without local fields or spin–orbit coupling. The free electrons' damping isn't calculated, but taken as 0.1 eV. The transitions between bands are smeared by 0.1 eV, and their lifetimes, which would smooth peaks and dips, are left out.", "A reflectance is a flat surface's at normal incidence, and the colour is that of its mirror reflection in daylight. They and ε are means over polarisations. The film is free-standing and has that mean ε, and the sunlight is AM1.5G. The sphere is far smaller than the wavelength, and a value for a range is a mean over photon energy. The dip is the lowest clear local minimum from 390 to 750 nm, and its place is only rough.", "These are the figures of the magnetic order that is given, and can change much with that order. The plasma energy and colour can be far off if the moments are false.", "The lowest plasmon is taken as the first energy at which ε₁ rises through zero with an ε₂ under 2, or under 5 if that zero is sharp. The strongest peak of energy loss can lie far higher. Over 8 eV ε₁ often grazes zero, so the plasmon can be many eV wide, and another zero could have counted. Its energy hasn't been tested against measurement.", "The remaining notes are on the crystal's structure and ground state.", "r²SCAN can give a metal moments that are too large, or that the real one lacks, and can choose the wrong order.", "r²SCAN's large moments on Mn made several metals' volumes over 5% too large in our tests."], "structure": {"cell": {"a": 3.053, "c": 16.1}, "sites": [["Hf", "1a", 0, 0, 0], ["Ti", "2g", 0, 0, 0.2192], ["Ti", "2g", 0, 0, 0.4018], ["Mn", "1d", 0.5, 0.5, 0.5], ["Mn", "2h", 0.5, 0.5, 0.1194], ["Mn", "2h", 0.5, 0.5, 0.3107]], "relaxed_in": "r²SCAN", "starting_structure": "a calculated one from the Alexandria database"}, "values": {"unscreened_plasma_energy_of_free_electrons_eV": 4.34, "least_unscreened_plasma_energy_over_polarisations_eV": 2.38, "polarisation_of_plasmon_and_onset": "across c", "lowest_plasmon_eV": 9.68, "interband_onset_eV": null, "reflectance_percent": {"450 nm": 44, "550 nm": 41, "633 nm": 44, "650 nm": 45}, "permittivity_at_633_nm": {"ε1": 1.3, "ε2": 12}, "dip_in_reflectance": {"wavelength_nm": 530, "reflectance_percent": 41}, "interband_ε2": {"0.5 eV": 78, "0.75 eV": 59, "1 eV": 35, "1.25 eV": 21, "1.5 eV": 15, "2 eV": 12, "3 eV": 16, "5 eV": 9.7}, "colour_CIELAB": {"L*": 71, "a*": 3, "b*": -2, "C*": 4}, "sunlight_absorbed_by_an_opaque_piece_percent": 43, "daylight_through_a_10_nm_film_percent": 34, "width_of_hyperbolic_range_eV": 0.0, "absorption_of_a_small_sphere_in_water_um2_per_um3": {"400 to 700 nm": 14, "700 to 1350 nm": 7.1}, "mean_interband_ε2_from_800_to_2500_nm": 39}, "ground_state": {"method": "r²SCAN", "program": "dft", "energy_above_hull_meV_per_atom": 34, "magnetic_order": "ferrimagnetic"}, "notes_on_the_results": {"notes": ["The free electrons' plasma energy is 4.34 eV (5.0 across c and 2.4 along c). The plasmon is given for light polarised across c, where the crystal conducts best. That polarisation's ε₁ first rises through zero at 1.82 eV, but with an ε₂ of 12 that is too damped to count as a plasmon. The lowest zero that is sharp, or has little loss, is the plasmon at 9.68 eV.", "Up to 8 eV, the mean ε₂ of the transitions between bands has local peaks of 21 at 3.8 eV and 4.4 at 7.4 eV. For light polarised across c, the ε₂ of the transitions between bands is already over 1 at 0.3 eV, the lowest energy that is looked at, so no onset is given. A clear window, in which it stays under 1 just above the plasmon, is looked for only where the plasmon lies under 5 eV.", "At 633 nm, by axis, ε is 2.3 + 12i across c and −0.69 + 13i along c. Depending on the polarisation, it reflects 42% across c and 47% along c, a contrast of 6 points by the unrounded values.", "The absorption of a small sphere of it in water has no strong, clear peak between 0.5 and 5 eV, but rises to 51 μm² per μm³ by 5 eV. The sphere's plasmon needs ε₁ near −3.5 and a small ε₂.", "From 1.82 eV to 2.01 eV, ε₁ is negative for one polarisation and positive for another. But to count as hyperbolic it has to be larger in size than ε₂ in both, and no such range is 0.05 eV wide. Within that stretch it comes nearest at 1.90 eV, where ε is 1.4 + 12i across c and −1.8 + 13i along c."]}, "run_times": {"this_property": ["r²SCAN single point with independent-particle optics (10 atoms, 576 k-points, 288-point k-mesh for the optics, 177 bands, k·p interpolation between the k-points, spin-polarised): 3.3 min on 4 vCPUs (AMD EPYC)."]}}